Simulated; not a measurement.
{"formula": "DyAsTe", "space_group": "Pnma", "property": "surface energy and band edges", "of": {"face": "(1 0 2)", "termination": "As, with Te at 0.42 Å beneath it as cut"}, "method": {"name": "r²SCAN on a slab, with HSE06 for the band edges that are marked so", "program": "our DFT code", "known_error": "In our tests on ten faces, ionisation energies were on average 0.4 eV off in HSE06 and 0.8 in r²SCAN, and up to 1.1 and 1.7 too low (MgO), and seven faces' affinities 0.3 and 0.4 eV off on average, and up to 0.9 and 1.2; the surface energy is untested."}, "notes": ["The band edges given are the crystal's own.", "Broken As–As bonds may be left dangling, and a face that rebonds can have a far lower energy and other band edges.", "The surface stress is rough: in our test on one face of a metal, it went from 0.8 to 1.9 N/m with the mesh and the thickness.", "The cut parts a slightly buckled plane of atoms, and a face that ends in the whole plane can have very different values.", "The cut breaks 8.2 Dy–As (2.99 to 3.17 Å), 8.2 Dy–Te (3.11 to 3.24 Å) and 2.7 As–As (2.61 Å) bonds per nm², for the two new faces together.", "The band edges leave out the 4f levels of Dy, which may really lie in the gap and set the ionisation energy or the affinity.", "The slab is bare and stoichiometric. A learned potential (PET-OMat) chose its cut and starting positions, from which r²SCAN relaxed it, with its middle held. A reconstruction may have been missed.", "The values leave out spin–orbit coupling.", "The remaining notes are on the crystal's structure and ground state.", "Dy is calculated as trivalent, with its 4f electrons held in the core, so their moment and levels are left out. Its PAW file is pslibrary's, regenerated with an added f projector that was set by agreement with VASP.", "The ground state's values with spin–orbit coupling are our DFT code's without it, plus the changes that VASP finds in r²SCAN, since our DFT code can't add it with our PAW files that hold 4f electrons in the core."], "caution": "Some of these results are doubtful; see the notes after them.", "values": {"surface_energy_J_per_m2": 0.86, "ionisation_energy_eV": 5.05, "electron_affinity_eV": 4.71, "ionisation_energy_hse06_eV": 5.19, "electron_affinity_hse06_eV": 4.65, "work_function_eV": 4.5, "gap_at_face_eV": 0.0, "tensile_surface_stress_averaged_over_directions_N_per_m": 0.6, "outer_atoms_move_out_from_slab_middle_A": {"As": 0.08}}, "structure": {"cell": {"a": 7.534, "b": 4.049, "c": 9.917}, "sites": [["Dy", "4c", 0.2314, 0.25, 0.1583], ["As", "4c", 0.0958, 0.25, 0.4607], ["Te", "4c", 0.0846, 0.25, 0.8511]], "relaxed_in": "r²SCAN", "starting_structure": "a measured one from the Crystallography Open Database", "slab": {"atoms": 120, "thickness_A": 20.7, "surface_cell": {"a": 8.1, "b": 18.04, "gamma": 90.0}}}, "ground_state": {"method": "r²SCAN", "program": "our DFT code", "energy_above_hull_meV_per_atom": 0, "magnetic_order_without_4f_moments": "none"}, "notes_on_the_results": {"notes": ["Relaxing forms new As–As bonds of 2.49 Å in place of severed ones, and doubles the face's cell.", "It moves Te atoms by up to 1.4 Å, so the values are of a face that has rearranged, and may no longer end as it was cut.", "The face has states of its own at the Fermi level. Moments or a larger reconstruction could open a gap and lower the energy.", "In the slab's middle the Fermi level lies 0.2 eV above the crystal's gap. In a thick crystal, charge would pass between the face and the inside and bend the bands, so the ionisation energy and the affinity may be too high by about as much.", "HSE06 was run on a mesh that is coarse for a slab with no gap, so its band edges are less sure.", "Another cut of this face, which the learned potential puts about as low or lower, wasn't calculated to the end or failed a check.", "The remaining notes are on the crystal's structure and ground state.", "The ground state's band edges weren't searched for again with spin–orbit coupling, so its gap with that may be too wide.", "Without spin–orbit coupling, a narrow gap in r²SCAN of a compound of Sb, Te, Hg or Tl can be too wide as well as too narrow."]}, "run_times": {"this_property": ["The learned potential PET-OMat, first guess at the structure, which DFT may not use (12 atoms): 8 s on 4 vCPUs (Intel Xeon).", "The learned potential PET-OMat, screening and relaxations of candidate slabs, 3 runs (at most 128 atoms): from 46 s (1 face) to 3.9 min (14 faces) on 16 vCPUs (AMD EPYC), summing to 7.2 min.", "Our DFT code, r²SCAN relaxation in a fixed cell, 7 runs (cell with vacuum): from 21 s (24 atoms, 12 k-points, 5 steps) to 21 min (120 atoms, 10 k-points, 12 steps) on 16 vCPUs (AMD EPYC), summing to 33 min.", "Our DFT code, r²SCAN single point, 13 runs: from 14 s (24 atoms, 21 k-points, cell with vacuum) to 20 min (120 atoms, 21 k-points, cell with vacuum) on 16 vCPUs (AMD EPYC), summing to 55 min.", "Our DFT code, r²SCAN single point, 6 runs: from 17 s (12 atoms, 126 k-points) to 68 s (24 atoms, 28 k-points, cell with vacuum) on 4 vCPUs (AMD EPYC), summing to 2.9 min.", "Our DFT code, r²SCAN single point with band energies, 2 runs (36 atoms, cell with vacuum): 47 s (21 k-points, bands at 21 k-points) and 70 s (28 k-points, bands at 26 k-points) on 16 vCPUs (AMD EPYC).", "Our DFT code, r²SCAN single point with band energies (12 atoms, 72 k-points, bands at 1 k-point): 12 s on 4 vCPUs (AMD EPYC).", "Our DFT code, HSE06 single point with band energies (12 atoms, 72 k-points, bands at 4 k-points): 6.0 min on 16 vCPUs (AMD EPYC).", "Our DFT code, HSE06 single point, 2 runs (24 atoms, cell with vacuum): 9.4 min (12 k-points) and 11 min (8 k-points) on 16 vCPUs (AMD EPYC).", "Our DFT code, HSE06 single point (72 atoms, 6 k-points, cell with vacuum): 2.9 h on 32 vCPUs (Intel Xeon).", "Together these used 125 vCPU-hours.", "These runs were for 5 cuts of its faces together."]}}